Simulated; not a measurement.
{"material": "amorphous SiO₂/largely crystalline HfO₂ with an oxide layer of 75% B and 25% Lu", "family": "dipole layers between amorphous silica and largely crystalline hafnia", "design": {"dopant": "Lu", "codopant": "B", "share": 75}, "added_cations_1e14_per_cm2": {"B": 5.44, "Lu": 1.81}, "method": "Learned potentials made this structure. NEP89 quenched the two films, and PET-MAD relaxed them, and then, with every mass set to 25 u, melted the middle of the stack at 5000 K, held it at 3200 K for 4.5 ps, cooled it to 1400 K in 9 ps and then to 100 K, and relaxed it. r²SCAN at 500 eV (PAW, Γ point, dipole correction) then relaxed it for up to 12 steps, towards 0.12 eV/Å. Atoms tagged 0 stayed where the potentials put them, and those tagged 2 moved as one body. The undoped stacks' and crystalline oxides' values were calculated beforehand in the DFT code, with the same PAW files. A threshold shift is the vacuum step of a blank, which is the same stack with a layer of HfO₂, less this stack's.", "check_against_measurements": "This method missed its check: for six elements, differences between mean shifts were 0.32 V off, where 0.25 was allowed and predicting no change gives 0.44. That supports a large change's direction, and not its size. The other quantities are unchecked. No measured shift was compared for B. No measured shift was compared for Lu.", "limits": "There is no silicon channel, gate metal or fixed charge, and the layer was put at the interface by hand. The potentials have no explicit long-range electrostatics. PET-MAD's energies favour large dipoles more than r²SCAN's do, so it probably exaggerates differences between layers. The slab's free faces can set its gap. The melt's height is fixed by an assumed volume for each oxide, which the added thickness mostly repeats.", "note": "This is one small glass. Its step scatters from glass to glass by 0.6 to 1.2 V, depending on the layer, so only the mean of many is a prediction. A state's shares are as the DFT code divides it among the atoms, and another division would give other shares.", "zero_of_the_shifts": "The blank only adds HfO₂ to HfO₂, which should shift nothing, yet its vacuum step lies 0.26 ± 0.05 V from that of the stack with no layer, for an unknown cause. So the zero of these shifts is unsure by about that much, and those from the blank were mostly more negative than the measured ones. This layer's mean shift is negative from the blank and positive from the stack with no layer, so the calculation doesn't show which way it moves a threshold.", "threshold_shift_of_all_cells_V": {"mean": -0.133, "standard_error": 0.079, "cells": 128, "mean_from_the_stack_with_no_layer": 0.132}, "r2SCAN": {"vacuum_step_hafnia_less_silica_eV": -1.194, "slab_gap_eV": 4.23, "highest_filled_state_shares": {"O": 0.95, "Si": 0.0, "Hf": 0.05, "Lu": 0.0, "B": 0.0}, "lowest_empty_state_shares": {"O": 0.46, "Si": 0.01, "Hf": 0.49, "Lu": 0.02, "B": 0.02}, "threshold_shift_V": -0.325, "largest_force_left_eV_per_angstrom": 0.113, "dopants": {"B": {"effective_coordination_number": 2.96, "oxygen_bond_angstrom": 1.37, "share_of_its_oxygens_on_Si": 0.31, "share_of_its_oxygens_on_Hf": 0.62}, "Lu": {"effective_coordination_number": 4.79, "oxygen_bond_angstrom": 2.192, "share_of_its_oxygens_on_Si": 0.56, "share_of_its_oxygens_on_Hf": 0.56}}, "Si_O_Si_bridges": 41, "oxygens_on_one_Si": 14, "O_O_bonds": 0}, "structure_from_the_learned_potentials": {"cell_angstrom": [10.5, 10.5, 29.0], "elements": "O Si O Si O O O Si O O Si Si O O Si Si O Si O Si O O O O O O Si O O Si Si O Si O O O O O O O O O Si O Si Si Si Si O O O O O O O O Si Si O O O O Si Si O O Si O O O O Si O O Hf O Hf O O O O O O O Hf Hf O Hf O O O O O O O O O O O Hf O Hf O O O Hf Hf O Hf O Hf O O O O Hf O O O O O Hf Hf Hf O Hf O Hf O O O O O Hf Hf O Hf Hf Hf O Hf O Hf O O O O O Lu O B B B O O Lu O B O B O O B O", "tags": "10011010111001110001011000111001110010000001100101111000100010110011111012112111111111122212211122222221211122212221212122211111222121122221112211111111111111111111", "positions_angstrom": [[6.262, 0.754, 12.376], [8.084, 5.656, 6.661], [2.458, 1.23, 7.857], [0.44, 10.068, 14.905], [4.226, 6.009, 9.896], [4.621, 7.228, 5.566], [2.281, 3.058, 9.951], [8.967, 0.831, 7.246], [8.045, 9.183, 12.834], [8.607, 7.514, 10.623], [1.678, 2.074, 11.129], [7.81, 8.662, 6.863], [7.625, 8.585, 8.496], [8.728, 5.028, 10.694], [5.183, 6.671, 10.981], [6.549, 9.154, 9.547], [8.011, 5.58, 8.29], [2.859, 3.557, 5.828], [8.404, 7.239, 6.334], [8.879, 4.813, 14.585], [5.014, 1.647, 7.304], [8.799, 3.251, 15.036], [9.983, 0.837, 14.876], [6.356, 9.006, 6.231], [0.539, 3.223, 8.026], [4.599, 8.04, 8.03], [6.07, 2.137, 11.556], [7.345, 3.128, 11.739], [8.803, 5.963, 15.722], [5.016, 5.669, 5.98], [3.93, 6.607, 8.456], [5.822, 8.028, 10.426], [1.252, 7.392, 9.312], [4.011, 7.161, 12.021], [9.648, 1.973, 6.297], [4.716, 5.544, 7.558], [9.992, 9.723, 11.059], [10.43, 6.488, 9.014], [6.643, 5.344, 5.896], [5.637, 10.237, 8.819], [2.336, 6.854, 8.214], [2.965, 3.714, 7.44], [6.07, 1.26, 8.451], [6.255, 5.633, 11.51], [2.757, 10.298, 15.461], [10.417, 3.417, 6.507], [4.815, 8.59, 6.5], [8.572, 9.017, 11.318], [9.85, 0.458, 8.54], [10.47, 5.011, 14.161], [7.531, 9.963, 10.511], [1.346, 0.743, 10.288], [1.838, 7.184, 10.837], [3.967, 4.629, 5.233], [7.546, 1.38, 7.804], [0.984, 8.976, 9.105], [6.766, 10.083, 13.44], [3.644, 0.997, 6.715], [3.87, 9.921, 6.285], [9.304, 4.615, 6.276], [1.305, 3.935, 17.844], [1.226, 3.705, 5.525], [8.913, 6.212, 9.6], [7.582, 4.718, 11.801], [8.76, 9.914, 6.458], [3.258, 1.998, 5.469], [0.234, 10.262, 9.715], [1.851, 10.468, 14.106], [5.895, 2.01, 9.911], [7.951, 5.132, 13.313], [3.564, 8.933, 15.644], [2.073, 2.758, 8.392], [9.839, 4.45, 19.019], [3.302, 9.103, 21.945], [5.482, 3.721, 18.306], [10.449, 9.824, 19.059], [1.55, 7.989, 22.23], [1.741, 7.923, 20.064], [10.414, 2.009, 17.543], [6.871, 2.34, 17.786], [4.391, 5.976, 14.62], [5.145, 2.576, 20.056], [10.44, 7.828, 17.296], [8.232, 8.151, 20.174], [3.513, 1.227, 19.681], [3.182, 6.432, 19.704], [1.583, 5.252, 19.667], [10.301, 0.076, 23.333], [8.549, 4.174, 23.759], [5.048, 4.173, 23.767], [5.24, 10.463, 19.757], [8.552, 1.368, 23.708], [1.552, 9.428, 23.757], [4.958, 5.404, 19.359], [7.193, 0.299, 14.816], [7.374, 4.65, 19.065], [10.3, 9.104, 21.944], [8.549, 9.426, 23.759], [5.05, 6.616, 23.71], [3.302, 5.323, 23.335], [10.297, 1.326, 21.749], [3.302, 0.073, 23.336], [1.547, 6.617, 23.702], [8.108, 0.036, 18.212], [1.546, 1.369, 23.706], [10.302, 1.28, 19.472], [8.76, 8.573, 18.375], [8.58, 2.092, 20.091], [6.8, 0.074, 23.336], [3.303, 3.854, 21.944], [8.549, 2.738, 22.233], [4.983, 7.802, 20.103], [6.796, 3.854, 21.946], [3.302, 1.327, 21.753], [5.051, 9.424, 23.763], [0.12, 6.805, 15.433], [6.795, 6.577, 21.754], [2.963, 3.521, 13.696], [6.798, 9.105, 21.943], [1.357, 10.038, 16.382], [10.3, 6.576, 21.749], [8.549, 7.989, 22.233], [6.799, 5.322, 23.337], [1.524, 8.739, 18.257], [3.31, 7.614, 18.044], [4.85, 9.016, 18.343], [6.635, 8.064, 18.075], [3.146, 4.651, 15.399], [1.553, 4.175, 23.759], [3.302, 6.577, 21.752], [5.054, 1.367, 23.712], [5.318, 0.071, 17.119], [8.552, 6.615, 23.703], [4.082, 7.778, 14.093], [6.707, 6.625, 19.62], [10.301, 3.852, 21.944], [5.05, 7.986, 22.234], [1.552, 2.738, 22.232], [10.301, 5.323, 23.332], [8.596, 6.441, 18.525], [6.903, 1.156, 19.438], [4.134, 2.016, 17.871], [5.049, 2.736, 22.236], [6.799, 1.328, 21.752], [10.358, 8.616, 14.642], [4.9, 2.996, 12.334], [4.501, 4.32, 16.764], [2.18, 7.645, 13.217], [8.237, 1.442, 16.144], [0.458, 2.622, 11.978], [0.858, 2.912, 17.041], [0.72, 4.589, 18.884], [3.613, 2.777, 12.738], [1.874, 6.085, 15.88], [5.576, 8.977, 13.609], [0.358, 2.772, 14.025], [1.476, 2.924, 15.838], [8.674, 5.125, 18.812], [3.65, 1.092, 15.769], [4.428, 1.056, 16.909], [2.939, 1.761, 12.106], [1.611, 2.017, 19.97], [2.558, 7.319, 11.975], [2.94, 10.164, 18.594]]}, "structure_after_r2SCAN": {"cell_angstrom": [10.5, 10.5, 29.0], "elements": "O Si O Si O O O Si O O Si Si O O Si Si O Si O Si O O O O O O Si O O Si Si O Si O O O O O O O O O Si O Si Si Si Si O O O O O O O O Si Si O O O O Si Si O O Si O O O O Si O O Hf O Hf O O O O O O O Hf Hf O Hf O O O O O O O O O O O Hf O Hf O O O Hf Hf O Hf O Hf O O O O Hf O O O O O Hf Hf Hf O Hf O Hf O O O O O Hf Hf O Hf Hf Hf O Hf O Hf O O O O O Lu O B B B O O Lu O B O B O O B O", "tags": "10011010111001110001011000111001110010000001100101111000100010110011111012112111111111122212211122222221211122212221212122211111222121122221112211111111111111111111", "positions_angstrom": [[6.283, 0.763, 12.318], [8.084, 5.656, 6.661], [2.458, 1.23, 7.857], [0.781, 10.262, 14.829], [4.248, 6.049, 9.915], [4.621, 7.228, 5.566], [2.327, 3.078, 9.932], [8.967, 0.831, 7.246], [8.037, 9.154, 12.795], [8.626, 7.535, 10.601], [1.706, 2.093, 11.087], [7.81, 8.662, 6.863], [7.625, 8.585, 8.496], [8.724, 5.053, 10.687], [5.188, 6.719, 11.014], [6.566, 9.175, 9.551], [8.011, 5.58, 8.29], [2.859, 3.557, 5.828], [8.404, 7.239, 6.334], [9.207, 4.995, 14.483], [5.014, 1.647, 7.304], [9.174, 3.458, 15.031], [10.358, 1.051, 14.734], [6.356, 9.006, 6.231], [0.539, 3.223, 8.026], [4.599, 8.04, 8.03], [6.14, 2.164, 11.522], [7.378, 3.184, 11.774], [9.278, 6.229, 15.522], [5.016, 5.669, 5.98], [3.93, 6.607, 8.456], [5.836, 8.07, 10.458], [1.25, 7.393, 9.319], [3.984, 7.257, 12.031], [9.648, 1.973, 6.297], [4.716, 5.544, 7.558], [10.018, 9.747, 11.063], [10.43, 6.488, 9.014], [6.643, 5.344, 5.896], [5.637, 10.237, 8.819], [2.336, 6.854, 8.214], [2.965, 3.714, 7.44], [6.07, 1.26, 8.451], [6.27, 5.7, 11.586], [3.075, 10.386, 15.387], [10.417, 3.417, 6.507], [4.815, 8.59, 6.5], [8.598, 9.032, 11.292], [9.85, 0.458, 8.54], [10.761, 5.151, 13.909], [7.574, 9.992, 10.479], [1.376, 0.752, 10.269], [1.805, 7.197, 10.872], [3.967, 4.629, 5.233], [7.546, 1.38, 7.804], [0.984, 8.976, 9.105], [6.833, 10.137, 13.406], [3.644, 0.997, 6.715], [3.87, 9.921, 6.285], [9.304, 4.615, 6.276], [1.964, 4.027, 17.694], [1.226, 3.705, 5.525], [8.912, 6.222, 9.59], [7.618, 4.776, 11.839], [8.76, 9.914, 6.458], [3.258, 1.998, 5.469], [0.248, 10.275, 9.708], [2.214, 10.49, 13.997], [5.948, 2.038, 9.891], [8.125, 5.21, 13.306], [3.623, 8.898, 15.685], [2.073, 2.758, 8.392], [10.542, 4.553, 18.946], [4.021, 9.114, 21.795], [6.084, 3.753, 18.131], [11.113, 9.812, 18.901], [2.269, 8.0, 22.081], [2.434, 7.94, 19.877], [11.024, 2.114, 17.512], [7.47, 2.379, 17.648], [4.731, 5.995, 14.495], [5.814, 2.61, 19.886], [11.112, 7.874, 17.084], [8.953, 8.145, 20.008], [4.182, 1.236, 19.524], [3.882, 6.454, 19.569], [2.325, 5.221, 19.597], [11.02, 0.087, 23.184], [9.268, 4.185, 23.61], [5.767, 4.184, 23.617], [5.924, 10.504, 19.585], [9.271, 1.379, 23.558], [2.271, 9.439, 23.607], [5.65, 5.433, 19.191], [7.426, 0.454, 14.656], [8.066, 4.672, 18.912], [11.019, 9.115, 21.794], [9.268, 9.437, 23.609], [5.769, 6.628, 23.56], [4.021, 5.334, 23.186], [11.016, 1.338, 21.599], [4.021, 0.084, 23.186], [2.266, 6.629, 23.552], [8.704, 0.064, 18.05], [2.265, 1.38, 23.556], [10.999, 1.267, 19.356], [9.45, 8.597, 18.192], [9.285, 2.109, 19.946], [7.519, 0.085, 23.186], [4.022, 3.865, 21.795], [9.268, 2.749, 22.084], [5.689, 7.82, 19.971], [7.515, 3.866, 21.796], [4.021, 1.338, 21.604], [5.77, 9.436, 23.613], [0.628, 6.961, 15.094], [7.514, 6.588, 21.604], [3.076, 3.684, 13.563], [7.517, 9.116, 21.794], [1.677, 10.325, 16.308], [11.019, 6.587, 21.599], [9.268, 8.0, 22.083], [7.518, 5.334, 23.188], [2.206, 8.732, 18.046], [4.028, 7.605, 17.904], [5.538, 9.023, 18.22], [7.3, 8.083, 17.926], [3.53, 4.634, 15.365], [2.272, 4.187, 23.609], [4.02, 6.588, 21.602], [5.773, 1.379, 23.562], [5.828, 0.015, 16.887], [9.27, 6.626, 23.553], [4.185, 7.753, 14.114], [7.414, 6.649, 19.46], [11.02, 3.863, 21.794], [5.769, 7.998, 22.085], [2.271, 2.749, 22.082], [11.02, 5.335, 23.183], [9.262, 6.468, 18.306], [7.589, 1.217, 19.314], [4.757, 2.006, 17.698], [5.768, 2.748, 22.086], [7.518, 1.34, 21.602], [10.605, 8.85, 14.615], [4.96, 3.031, 12.252], [5.018, 4.329, 16.618], [2.138, 7.449, 13.306], [8.6, 1.515, 15.958], [0.487, 2.679, 11.901], [1.429, 2.986, 16.966], [1.417, 4.646, 18.791], [3.679, 2.86, 12.646], [2.312, 6.126, 15.718], [5.606, 9.077, 13.698], [0.72, 2.994, 13.924], [1.944, 2.977, 15.712], [9.362, 5.168, 18.662], [4.116, 1.073, 15.625], [4.958, 1.023, 16.731], [2.96, 1.83, 12.088], [2.303, 2.044, 19.829], [2.522, 7.277, 12.016], [3.571, 10.187, 18.445]]}, "run_times": ["melt and quench of 2 cells with the learned potential PET-MAD, 64 runs (164 atoms): 1,990 to 3,538 s each on 4 vCPUs (AMD EPYC, Intel Xeon).", "r²SCAN relaxation, 128 runs (164 atoms): 103 to 1,039 s each on 16 vCPUs (AMD EPYC, Intel Xeon).", "HSE06 single point, 4 runs (164 atoms): 439 to 869 s each on 16 vCPUs (AMD EPYC, Intel Xeon)."]}